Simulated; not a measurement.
{"formula": "GdIn3", "space_group": "Pm-3m", "property": "relaxed structure and ground state", "method": {"name": "RPBE", "program": "dft", "in_general": "The crystal is relaxed with density functional theory in a plane-wave PAW code, using RPBE, a GGA functional, with spin. DFT starts from a learned potential's guess (PET-MAD or PET-OMat) where that lies near the starting structure, and from the starting structure too where the guess goes far. A few collinear magnetic orders are tried wherever a moment survives, and the relaxation keeps the starting symmetry unless such an order lowers it. All this is at 0 K, for perfectly ordered crystals, without zero-point energy, spin–orbit coupling, a Hubbard U or long-range dispersion forces."}, "structure": {"cell": {"a": 4.737}, "sites": [["Gd", "1a", 0, 0, 0], ["In", "3c", 0, 0.5, 0.5]], "relaxed_in": "RPBE", "starting_structure": "a calculated one from the Materials Project", "before_relaxation": {"space_group": "Pm-3m", "cell": {"a": 4.639}, "sites": [["Gd", "1a", 0, 0, 0], ["In", "3c", 0, 0.5, 0.5]]}}, "values": {"volume_Å3_per_atom": 26.57, "density_g_per_cm3": 7.84, "formation_energy_eV_per_atom": -0.407, "band_gap_eV": 0.0, "magnetic_order": "antiferromagnetic", "net_spin_moment_μB_per_formula_unit": 0.0, "largest_atomic_spin_moment_μB": 7.04}, "notes_on_the_results": {"notes": ["Relaxed GdIn₃: space group Pm-3m, 4 atoms in the primitive cell, 26.57 Å³ per atom, 7.84 g/cm³", "Neighbours: Gd has 12 In at 3.35 Å [cuboctahedron]. In has 4 Gd at 3.35 Å and 8 In at 3.35 Å [cuboctahedron].", "Formation energy: −0.407 eV per atom, from ferromagnetic hcp Gd (space group P6_3/mmc) and tetragonal In (space group I4/mmm).", "Magnetism: antiferromagnetic, with no net moment. Spins are opposed in 2/3 of the Gd–Gd pairs at 4.74 Å and in 2/3 at 6.70 Å. The spins form alternating (110) layers, 3.3 Å apart. The moments within atomic spheres, whose radii are about 0.4 of each atom's shortest bond and so grow with it, are Gd ±7.04 μB.", "This is the lowest state found from four collinear starts. On the structure relaxed from parallel spins, rougher runs with fewer k-points give the states these energies in meV per Gd, by the share of Gd–Gd pairs that are opposed: this order (2/3 at 4.74 Å), −16.2; 1/3 at 4.74 Å, −14.8; parallel, 0; all at 4.74 Å, +4.6. With the full k-points, and relaxed only where that promised a gain, this state lies 15.5 meV per Gd below parallel spins. Relaxing this order promised next to no gain, so its structure is the one to which the parallel start relaxed.", "Band gap (RPBE): none, so it is a metal. The density of states at the Fermi level, averaged over about 0.1 eV, is 0.65 per eV per atom."]}, "run_times": {"this_calculation": ["RPBE single point, 6 runs (spin-polarised): from 4 s (4 atoms, 5×5×5 k-mesh) to 7 s (8 atoms, 250 k-points, light settings) on 4 vCPUs (AMD EPYC), summing to 29 s.", "RPBE single point (8 atoms, 1,024 k-points, spin-polarised): 9 s on 16 vCPUs (AMD EPYC).", "RPBE relaxation (4 atoms, 500 k-points, spin-polarised, 5 steps): 8 s on 4 vCPUs (AMD EPYC).", "RPBE relaxation (4 atoms, 2,048 k-points, spin-polarised, 4 steps): 7 s on 16 vCPUs (AMD EPYC).", "RPBE single point with band energies (8 atoms, 1,024 k-points, bands at 128 k-points, spin-polarised): 59 s on 16 vCPUs (Intel Xeon).", "Together these used 22 vCPU-minutes."]}}